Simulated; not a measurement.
{"formula": "CaYIrAg", "space_group": "P4mm", "property": "plasma frequency and Fermi velocity", "method": {"name": "r²SCAN", "program": "The DFT code and BoltzTraP2 26.3.1", "known_error": "In our tests on 28 metals, its plasma frequencies missed the measured ones by 13% in the median and were mostly too high, most of all in the magnets Fe and FeSn, at 1.7 and 2.6 times the measured."}, "notes": ["BoltzTraP2 interpolated the bands from 544 irreducible k-points. The sums over the Fermi surface are at 300 K, without spin–orbit coupling. The plasma frequency is Drude's, unscreened. All electrons are taken to have one mean free path λ, which isn't calculated. Correlations that make electrons heavier are left out.", "These are the figures of the magnetic order that is given, and can change much with that order."], "caution": "The crystal's structure or ground state is in some doubt; see the notes after the results.", "values": {"plasma_frequency_eV": 5.1, "rms_fermi_velocity_1e5_m_per_s": 6.41, "resistivity_times_mean_free_path_1e-16_ohm_m2": 13.1, "lowest_plasma_frequency_eV": 4.86, "highest_plasma_frequency_eV": 5.56, "resistivity_times_mean_free_path_along_best_axis_1e-16_ohm_m2": 11.5, "resistivity_times_mean_free_path_along_worst_axis_1e-16_ohm_m2": 14.0, "spin_polarisation_of_current_percent": 15}, "structure": {"cell": {"a": 3.457, "c": 7.414}, "sites": [["Ca", "1a", 0, 0, 0], ["Y", "1a", 0, 0, 0.4499], ["Ir", "1b", 0.5, 0.5, 0.247], ["Ag", "1b", 0.5, 0.5, 0.7199]], "relaxed_in": "r²SCAN", "starting_structure": "a calculated one from the Alexandria database"}, "ground_state": {"method": "r²SCAN", "program": "dft", "energy_above_hull_meV_per_atom": 95, "magnetic_order": "ferromagnetic", "kind_of_order_is_decided_in_this_method": false}, "notes_on_the_results": {"notes": ["The plasma frequency is 4.86 eV in the ab plane and 5.56 along c, with a root mean square of 5.10.", "The resistivity times λ is 14.0 × 10⁻¹⁶ Ω m² in the ab plane and 11.5 along c, with a harmonic mean of 13.1.", "The mean plasma frequency is 3.87 eV for the majority spin and 3.32 eV for the minority spin, which add in squares. In these sums the two spins have 0.27 and 0.27 states per eV and atom, with root-mean-square velocities of 6.85 and 5.92 × 10⁵ m/s. With one relaxation time, the current's spin polarisation is 15%, in favour of the majority spin.", "The remaining notes are on the crystal's structure and ground state.", "The magnetic order is undecided, since the lowest states are too close to rank with confidence. DFT often gives a metal weak moments that the real one lacks, so this one's may not be real."]}, "run_times": {"this_property": ["r²SCAN single point with band energies, 5 runs (4 atoms, 2,352 k-points, spin-polarised): from 19 s (bands at 92 k-points) to 27 s (bands at 544 k-points) on 16 vCPUs (AMD EPYC), summing to 1.8 min.", "BoltzTraP2, band interpolation and Boltzmann transport, 3 runs (4 atoms, 10 bands): from 20 s (544 irreducible k-points) to 26 s (228 irreducible k-points) on 4 vCPUs (Intel Xeon), summing to 71 s.", "Together these used 34 vCPU-minutes."]}}